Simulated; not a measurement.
{"formula": "MoGe2", "space_group": "I4/mmm", "property": "electric field gradients and quadrupole couplings", "method": {"name": "r²SCAN", "program": "dft", "known_error": "In our tests on 74 crystals, 83 quadrupole couplings of various elements lay typically 10% from the measured ones, and within 25% four times in five, though small ones can be far off."}, "notes": ["The gradients are for atoms at rest. Vzz is the tensor's principal value of largest size. A coupling is the size of eQVzz/h, for the isotope's tabulated quadrupole moment Q (Stone, IAEA, INDC(NDS)-0833, 2021).", "The remaining notes are on the crystal's structure and ground state.", "A real form can lie above another if it is made at high pressure or temperature. DFT can also misrank two forms, as r²SCAN puts rutile above anatase, and hcp Co above bcc."], "caution": "Some of these results are doubtful; see the notes after them.", "values": {"sites": {"Mo": {"Vzz_1e21_V_per_m2": -2.55, "asymmetry": 0.0, "isotope": "95Mo", "quadrupole_coupling_size_MHz": 1.36, "highest_NQR_line_MHz": 0.408}, "Ge": {"Vzz_1e21_V_per_m2": -0.68, "asymmetry": 0.0, "Vzz_axis": "along c (along its bonds to Ge and Mo)", "isotope": "73Ge", "quadrupole_coupling_size_MHz": 3.24, "highest_NQR_line_MHz": 0.54}}}, "structure": {"cell": {"a": 3.319, "c": 8.192}, "sites": [["Mo", "2a", 0, 0, 0], ["Ge", "4e", 0, 0, 0.3383]], "relaxed_in": "r²SCAN", "starting_structure": "a calculated one from the Materials Project"}, "ground_state": {"method": "r²SCAN", "program": "dft", "energy_above_hull_meV_per_atom": 47, "magnetic_order": "none"}, "notes_on_the_results": {"notes": ["By Löwdin's projections, Ge's p orbital along the axis of Vzz holds 0.90 electrons, and the two across it 0.88 each on average. These counts move charge from anions to cations, so they compare only between sites with like neighbours, and to about 0.03 electron. So small an imbalance says little about the gradient.", "At Mo, a coarser mesh of k-points may change the gradient by up to a quarter, or by 0.04 × 10²¹ V/m² where it is small.", "The remaining notes are on the crystal's structure and ground state.", "The crystal lies 47 meV per atom above another structure of this formula, a measured one (COD 1528384) in space group Pnma."]}, "run_times": {"this_property": ["r²SCAN single point with electric field gradients (3 atoms, 23,328 k-points): 6 s on 16 vCPUs (AMD EPYC).", "r²SCAN single point with electric field gradients (3 atoms, 9,000 k-points): 10 s on 4 vCPUs (AMD EPYC).", "r²SCAN single point (3 atoms, 4,608 k-points): 9 s on 4 vCPUs (AMD EPYC).", "Together these used 2.9 vCPU-minutes."]}}